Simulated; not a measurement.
{"formula": "Ti6AuAs2", "space_group": "P-62m", "property": "electric field gradients and quadrupole couplings", "method": {"name": "r²SCAN", "program": "dft", "known_error": "These runs use's own PAW data, which differ from the ground state's."}, "notes": ["The gradients are for atoms at rest. Vzz is the tensor's principal value of largest size. A coupling is the size of eQVzz/h, for the isotope's tabulated quadrupole moment Q (Stone, IAEA, INDC(NDS)-0833, 2021). A site's number counts its element's sites in the structure's order.", "Spin–orbit coupling is left out, which can move the gradients at and beside Au. In our tests it moved some heavy elements' by next to nothing, and Bi's in Bi₂Se₃ by over half."], "caution": "Some of these results are doubtful; see the notes after them.", "structure": {"cell": {"a": 7.025, "c": 3.484}, "sites": [["Ti", "3f", 0.4143, 0, 0], ["Ti", "3g", 0.7321, 0, 0.5], ["Au", "1a", 0, 0, 0], ["As", "2d", "1/3", "2/3", 0.5]], "relaxed_in": "r²SCAN", "starting_structure": "a guess, made by putting other elements into a structure that a learned potential had relaxed, and scaling its cell"}, "values": {"sites": {"Ti1": {"Vzz_1e21_V_per_m2": -4.2, "asymmetry": 0.63, "isotope": "49Ti", "quadrupole_coupling_size_MHz": 25.1, "highest_NQR_line_MHz": 5.15}, "Ti2": {"Vzz_1e21_V_per_m2": 2.46, "asymmetry": 0.07, "isotope": "49Ti", "quadrupole_coupling_size_MHz": 14.7, "highest_NQR_line_MHz": 3.14}, "Au": {"Vzz_1e21_V_per_m2": 22.3, "asymmetry": 0.0, "Vzz_axis": "along c", "isotope": "197Au", "quadrupole_coupling_size_MHz": 295, "highest_NQR_line_MHz": 147}, "As": {"Vzz_1e21_V_per_m2": 3.24, "asymmetry": 0.0, "isotope": "75As", "quadrupole_coupling_size_MHz": 24.4, "highest_NQR_line_MHz": 12.2}}}, "ground_state": {"method": "r²SCAN", "program": "dft", "energy_above_hull_meV_per_atom": 74, "magnetic_order": "none"}, "notes_on_the_results": {"notes": ["By Löwdin's projections in the DFT code, Au's d orbitals hold 9.37 electrons, and dxy + dx²−y² − (dxz + dyz)/2 − dz² is +0.01, with z along the axis of Vzz. These counts move charge from anions to cations, so they compare only between sites with like neighbours, and to about 0.03 electron. A positive imbalance makes Vzz more positive, but uneven p orbitals, which aren't counted, often outweigh it.", "The gradient at Au is less sure than the known error says. Those of linear gold(I) were 11 to 38% too small, and those of square-planar gold(III) up to 1.9 mm/s off, most of all where the measured one is near zero.", "At Ti1, Ti2 and As, a coarser mesh of k-points may change the gradient by up to a quarter, or by 0.04 × 10²¹ V/m² where it is small."]}, "run_times": {"this_property": ["r²SCAN single point with electric field gradients (9 atoms, 3,312 k-points): 3.9 min on 4 vCPUs (Intel Xeon).", "r²SCAN single point with electric field gradients on a coarser k-mesh as a check (9 atoms, 1,458 k-points): 94 s on 4 vCPUs (Intel Xeon).", "r²SCAN single point (9 atoms, 686 k-points): 33 s on 4 vCPUs (AMD EPYC).", "Together these used 24 vCPU-minutes."]}}